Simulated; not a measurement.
{"film": "amorphous In–Ga–Zn oxide (In:Ga:Zn = 3:1:1)", "defect": "an oxygen vacancy", "method": "Plane-wave PAW DFT in VASP 6.6.1, with the potentials In_d, Ga_d_GW, Zn, O and H, at 450 eV, in a periodic amorphous cell of about 72 metal atoms, made self-consistent at the one k-point (¼, ¼, ¼). Each run begins with a rough one in PBEsol, which in a charged cell gives a BRMIX warning, as it starts from neutral atoms. Every run is a single point at a structure that r²SCAN relaxed in our DFT code, in a cell that a learned potential had quenched. A defect's structure is a minimum from a search about one site. It needn't be the lowest there, nor its charge the stable one. The cell has one defect for about 100 O, and a uniform background cancels any charge. Its O are matched to the perfect film's by the least movement, which also names any vacant site, and a distance from the defect is from the nearest of that site and its H. r²SCAN and LAK are meta-GGAs, and HSE06 is a screened hybrid. A quadrupole coupling, as NMR sees it, is C_Q = eQV_zz/h, where V_zz is the largest principal value in size of the electric field gradient at the nucleus, with the atoms at rest and no spin. η is that tensor's asymmetry, from 0 to 1, and near 1 the sign of C_Q means little. Q is 2.85783 for ²H, −25.58 for ¹⁷O, 772 for ¹¹⁵In, 107 for ⁷¹Ga and 122 for ⁶⁷Zn, in mb (Pyykkö, Mol. Phys. 116, 1328, 2018), the last good to 8%. The cores are frozen, so their polarisation is left out. The atoms described are any H, any hydroxyl's O, the nearest metal to any H on metal and, where electrons are trapped, the nearby metal or pair of metals whose spheres gain most s electrons in r²SCAN. Beside an H, those must also match the metals that hold the electrons in our DFT code. If that leaves no O or no metal, the most changed one is added, which is that within 4 Å whose 1s level the defect moves most, up or down. In, Ga and Zn count as bonded to O within 2.65, 2.35 and 2.5 Å, and to H within 2.45, 2.2 and 2.25, and H to O within 1.3.", "film's_making": "The film is modelled by 8 cubic, periodic and stoichiometric cells of 168 atoms, with no surface and no hydrogen of their own. A learned potential cooled each from a melt, at 10 K/ps from 1,900 to 700 K, at no pressure. r²SCAN relaxed the cells to zero pressure, though a cube keeps a shear stress of about 1 GPa, and aged them: it put a vacancy (neutral, and +2) or a proton at each O, or a hydride beside each metal atom, relaxed, undid that and relaxed again, and kept any form that was over 0.04 eV lower with no O–O or metal–metal bond. A wider search can still find lower ones. A sputtered or ALD film isn't made so, and its structure may differ.", "known_errors": "Against PySCF's r²SCAN with all electrons in 11 small molecules, the gradients at In, Ga and Zn were on average 10 to 12% too small with the usual potentials, and 2 to 4% with semicore ones, which free the next s and p shells. With either they were about 4% too small at O, and 3% too large at H. In four cells of amorphous InGaZnO₄, semicore potentials raised In's by 10%, Ga's by 9% and Zn's by 4%. No value here is corrected for that. In five defects' cells with the usual potentials, a cutoff of 600 eV or four k-points moved an element's in r²SCAN by under 1% on average. No larger cell was tried, and no second code has repeated a film.", "lab_check": "Against seven measured couplings of Zn, Ga and O in crystalline oxides and hydroxides, r²SCAN's median miss was 20%, which misses our bar of 15%, LAK's 20% and HSE06's 18%. r²SCAN's were 20 to 26% too small at three Ga, 43% at the one Zn, and up to 17% too large at three O. With semicore potentials, which we tried afterwards, its median miss was 18%. We found none at In or H, or in a film.", "series": "Quadrupole couplings: oxygen vacancies in amorphous In–Ga–Zn oxide (In:Ga:Zn = 3:1:1)", "cell": {"name": "cell 7, site 151", "atoms_with_no_defect": "In42 Ga14 Zn14 O98", "side_Å": 12.91, "film's_density_g/cm³": 6.27}, "charge": "0", "metals_about_the_vacant_site_in_the_perfect_film": "In4", "atoms_within_4_Å_of_the_defect_or_described_below,_by_their_numbers_in_this_cell,_xyz_in_Å": "the vacant site: 0.00 0.00 0.00; In 5: 1.02 0.00 -1.55; In 11: -0.05 -2.24 0.66; In 26: -0.91 2.03 1.31; In 7: -2.43 -0.14 -0.94; O 150: -1.93 -1.84 0.04; O 80: -0.99 0.72 -2.42; O 106: 1.07 1.63 1.93; In 20: 2.45 0.07 1.43; O 156: 1.46 -1.61 1.83; O 153: -2.60 1.10 0.69; O 139: 0.22 3.01 -0.28; O 144: 3.06 -0.77 -0.56; Zn 69: -0.33 2.75 -2.16; O 145: 1.36 -1.71 -2.83; O 142: 1.91 1.66 -2.53; O 143: 1.17 -3.68 -0.31; In 31: 2.15 3.26 0.70; O 85: 3.59 1.66 0.54", "about_this_form": ["In r²SCAN this form's highest filled level lies over the conduction edge or within 0.3 eV of it, so in a larger cell the band may take its electrons."], "nuclei": [{"nucleus": "¹⁷O of atom 150", "is": "the most changed O within 4 Å", "neighbours_(and_how_many_O_each_metal_has)": "Ga at 1.90 Å (5 O), In at 2.01 Å (4 O), In at 2.03 Å (5 O)", "from_the_defect_Å": 2.67, "in_the_perfect_film": "Ga at 1.87 Å (5 O), In at 2.03 Å (5 O), In at 2.03 Å (6 O)", "moved_from_there_Å": 0.15, "in_the_perfect_film_in_r²SCAN": {"C_Q_MHz": 5.36, "η": 0.1}, "C_Q_MHz": {"r²SCAN": 5.68, "LAK": 5.11, "HSE06": 5.94}, "η": {"r²SCAN": 0.2, "LAK": 0.2, "HSE06": 0.23}}, {"nucleus": "¹¹⁵In of atom 5", "is": "a metal with a share of the trapped electrons", "neighbours": "O at 2.12, 2.16, 2.31 and 2.39 Å; nearest metal Zn at 3.13 Å", "from_the_defect_Å": 1.86, "in_the_perfect_film": "O at 2.06, 2.09, 2.12, 2.23 and 2.26 Å; nearest metal Zn at 3.12 Å", "moved_from_there_Å": 0.28, "s_electrons_gained_in_r²SCAN": 0.15, "in_the_perfect_film_in_r²SCAN": {"C_Q_MHz": -119, "η": 0.98}, "C_Q_MHz": {"r²SCAN": -162, "LAK": -179, "HSE06": -179}, "η": {"r²SCAN": 0.56, "LAK": 0.52, "HSE06": 0.55}}], "other_atoms_within_4_Å": {"columns": "the atom (and its neighbours), its distance from the defect in Å, C_Q in MHz in the perfect film in r²SCAN, the same here in r²SCAN, LAK and HSE06, and η here in r²SCAN", "rows": ["In 11 (4 O, was 5 O) 2.33 -344 -348 -343 -368 0.53", "In 26 (5 O, was 6 O) 2.58 -297 -257 -255 -271 0.63", "In 7 (5 O, was 6 O) 2.61 207 181 179 185 0.75", "O 80 (In3Zn) 2.71 2.15 2.71 2.61 2.94 0.06", "O 106 (In4) 2.74 2.80 3.32 3.05 3.46 0.43", "In 20 (5 O) 2.83 -236 -240 -240 -251 0.56", "O 156 (In3) 2.84 5.25 5.77 5.17 6.01 0.12", "O 153 (In3) 2.91 5.78 6.23 5.81 6.48 0.39", "O 139 (In3Zn) 3.03 -1.68 -1.26 -1.23 -1.27 0.17", "O 144 (In4) 3.21 2.55 3.14 2.87 3.32 0.56", "Zn 69 (4 O) 3.52 14.3 13.8 14.1 14.3 0.93", "O 145 (In4) 3.57 -1.83 -1.60 -1.43 -1.71 0.55", "O 142 (InGaZn) 3.58 4.17 4.59 4.40 4.72 0.43", "O 143 (In3Zn) 3.87 3.45 3.60 3.46 3.69 0.60", "In 31 (6 O) 3.97 -139 -178 -176 -187 0.64", "O 85 (In3Ga, was In3GaZn) 4.00 1.42 1.99 1.93 2.05 0.38"]}, "run_times": ["r²SCAN ground state, with core levels and field gradients, in VASP, 2 runs (167 to 168 atoms): 556 to 625 s each on 16 vCPUs (Intel Xeon).", "LAK ground state, with core levels and field gradients, in VASP (167 atoms): 686 s on 16 vCPUs (AMD EPYC).", "HSE06 ground state, with core levels and field gradients, in VASP (167 atoms): 4,389 s on 16 vCPUs (AMD EPYC)."]}